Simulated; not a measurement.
{"formula": "Ca(H2SO4)2(HSO4)2", "space_group": "P-1", "property": "band gap", "method": {"name": "HSE06, without phonons or spin–orbit coupling, but for the values that name the coupling", "program": "dft"}, "notes": ["Coordinates of k are in the reciprocal axes of the conventional cell."], "caution": "The crystal's structure or ground state is in some doubt; see the notes after the results.", "structure": {"cell": {"a": 5.262, "b": 7.854, "c": 8.13, "alpha": 88.18, "beta": 73.66, "gamma": 78.32}, "sites": [["Ca", "1a", 0, 0, 0], ["H", "2i", 0.2522, 0.0333, 0.4141], ["H", "2i", 0.2896, 0.4723, 0.6553], ["H", "2i", 0.3273, 0.5304, 0.1911], ["S", "2i", 0.0806, 0.3398, 0.26], ["S", "2i", 0.4697, 0.8205, 0.2481], ["O", "2i", 0.0325, 0.754, 0.8418], ["O", "2i", 0.1468, 0.5452, 0.6054], ["O", "2i", 0.2266, 0.464, 0.1349], ["O", "2i", 0.2594, 0.2406, 0.3489], ["O", "2i", 0.2732, 0.1276, 0.7744], ["O", "2i", 0.3482, 0.8738, 0.1101], ["O", "2i", 0.273, 0.9045, 0.4202], ["O", "2i", 0.4896, 0.6325, 0.2758]], "relaxed_in": "r²SCAN+rVV10", "starting_structure": "a calculated one from the Materials Project"}, "values": {"band_gap_eV": 8.08, "gap_type": "indirect, but nearly direct", "valence_top_at": "zone-boundary point k = (0, 0, 0.5)", "conduction_bottom_at": "Γ", "least_direct_gap_eV": 8.09, "least_direct_gap_at": "Γ", "band_gap_with_spin_orbit_eV": 8.08}, "ground_state": {"method": "r²SCAN+rVV10", "program": "dft", "energy_above_hull_meV_per_atom": 4, "band_gap_eV": 6.77, "magnetic_order": "none"}, "notes_on_the_results": {"notes": ["Spin–orbit coupling doesn't change the gap in r²SCAN on this structure, and so is taken not to change HSE06's.", "The remaining notes are on the crystal's structure and ground state.", "Learned potentials relaxed some other structures of this formula and put them higher, and DFT didn't calculate them, so one may still be lower."], "on_the_method": {"known_error": "In our tests on 19 crystals other than halides to which it gave over 6 eV, HSE06 missed the measured gap, mostly an edge of absorption, by 0.65 eV on average, and was usually too narrow."}}, "run_times": {"this_property": ["HSE06 single point with band energies (27 atoms, 18 k-points, bands at 6 k-points): 20 s on 16 vCPUs (AMD EPYC).", "r²SCAN single point (27 atoms, 32 k-points): 19 s on 4 vCPUs (AMD EPYC).", "r²SCAN single point (27 atoms, 144 k-points): 15 s on 16 vCPUs (AMD EPYC).", "r²SCAN single point with band energies, 2 runs (27 atoms, 32 k-points): 10 s (bands at 30 k-points) and 24 s (bands at 128 k-points) on 16 vCPUs (AMD EPYC).", "r²SCAN+SOC single point with band energies (27 atoms, 32 k-points, with a search for the band edges over many further k-points): 24 s on 16 vCPUs (AMD EPYC).", "Together these used 26 vCPU-minutes.", "Of these, the runs added for a study of the band edges with spin–orbit coupling (methods run: r²SCAN, r²SCAN+SOC) used 21 vCPU-minutes.", "A calculation may also rest on runs that weren't added for it."]}}